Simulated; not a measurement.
{"formula": "YB6", "space_group": "Pm-3m", "property": "surface energy and work function", "of": {"face": "(1 1 0)", "termination": "half a plane of YB2, with 2 B at 0.87 Å beneath it as cut"}, "method": {"name": "r²SCAN on a slab", "program": "dft", "known_error": "In our r²SCAN tests, work functions were 0.2 eV too low on average and up to 0.7 (37 faces of 16 crystals), and five elements' mean surface energies within 21% of measurement; compounds' are untested."}, "notes": ["The surface stress is rough: in our test on one face of a metal, it went from 0.8 to 1.9 N/m with the mesh and the thickness.", "The cut leaves half of one plane on each side, and a face that ends in a whole plane can have very different values.", "The cut breaks 50.7 Y–B (3.00 Å) and 25.4 B–B (1.74 Å) bonds per nm², for the two new faces together.", "The slab is bare and stoichiometric. A learned potential (PET-OMat) chose its cut and starting positions, from which r²SCAN relaxed it. A reconstruction may have been missed, and no other thickness was tried."], "values": {"surface_energy_J_per_m2": 1.65, "work_function_eV": 3.82, "tensile_surface_stress_averaged_over_directions_N_per_m": 1.8, "outer_atoms_move_out_from_slab_middle_A": {"Y": -0.41, "B": -0.05}}, "measured": ["Measured on YB6 (Pm-3m): work function 2.2 eV.", "Measured on YB6 (Pm-3m): work function 2.22 eV (extrapolated to 0 K; increases linearly with temperature, thermionic emission).", "Measured on YB6 (Pm-3m): work function 2.22 eV (Richardson work function, thermionic emission)."], "structure": {"cell": {"a": 4.089}, "sites": [["Y", "1a", 0, 0, 0], ["B", "6f", 0.1989, 0.5, 0.5]], "relaxed_in": "r²SCAN", "starting_structure": "a calculated one from the Materials Project", "slab": {"atoms": 56, "thickness_A": 11.6, "surface_cell": {"a": 5.78, "b": 8.18, "gamma": 90.0}}}, "ground_state": {"method": "r²SCAN", "program": "dft", "energy_above_hull_meV_per_atom": 13, "magnetic_order": "none"}, "run_times": {"this_property": ["The learned potential PET-OMat, first guess at the structure, which DFT may not use (7 atoms): 7 s on 4 vCPUs (AMD EPYC).", "The learned potential PET-OMat, screening and relaxations of candidate slabs, 3 runs (at most 112 atoms): from 70 s (1 face) to 6.1 min (7 faces) on 16 vCPUs (AMD EPYC), summing to 8.5 min.", "r²SCAN relaxation in a fixed cell, 3 runs (cell with vacuum): from 31 s (35 atoms, 49 k-points, 5 steps) to 2.2 min (56 atoms, 45 k-points, 5 steps) on 16 vCPUs, summing to 3.9 min.", "r²SCAN single point, 5 runs: from 9 s (14 atoms, 1,610 k-points) to 59 s (56 atoms, 98 k-points, cell with vacuum) on 16 vCPUs, summing to 2.3 min.", "r²SCAN single point (7 atoms, 2,800 k-points): 10 s on 4 vCPUs (AMD EPYC).", "Together these used 3.9 vCPU-hours.", "These runs were for 3 cuts of its faces together."]}}